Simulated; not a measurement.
{"formula": "GeAsSe", "space_group": "Pnna", "property": "a dopant's or impurity's charge states, levels and formation energy", "of": {"defect": "interstitial Mg"}, "series": ["Guests between the atoms in GeAsSe (Pnna)", "Mg between the atoms in different crystals"], "results": {"r²SCAN+rVV10": {"method": {"name": "r²SCAN+rVV10 supercell at one k-point, searched from several starting structures in PBEsol, corrected for its size, and set against HSE06's band edges", "program": "VASP 6.6.1 for the supercells and the alignment of the band edges, and our DFT code for the host's permittivities, gap in HSE06 and competing phases, with our own scripts for the search, the relaxations and the size correction", "known_error": "As it's run here, against 10 measured levels of interstitials (all in Si or Ge), this method was 0.08 eV off on average, or 7% of the gap (18% at worst), where guessing mid-gap is 27% off. Any that it didn't find in the gap (2) count as at its edge. That passed our mark. The tests of the method as it's run here weren't blind: the calculation, and our rules for which values count, were refined after results on those cases had been seen, though nothing was fitted to them. Formation energies were checked only for 8 interstitial 3d metals in Si, and were 0.43 eV (16%) from measured ones on average, and mostly too low.", "formation_energies": "They are VASP's, and aren't shifted to our DFT code's, since no repeat in that code gave one. Only one of the host's elements is set by our DFT code's formation energy of the host. VASP's PAW files here are lighter, and on 247 binary compounds such files' formation energies differed from our DFT code's by 2% on average, but by up to 0.6 eV an ion in oxides."}, "values": {"stable_charges": null, "transition_levels": null, "formation_energy_with_fermi_level_at_valence_band_top_eV": null, "formation_energy_with_fermi_level_in_mid_gap_eV": null}}, "HSE06": {"method": {"name": "HSE06 supercell at one k-point, with the atoms relaxed from where r²SCAN+rVV10 left them after a search in PBEsol, and corrected for its size", "program": "Our DFT code, after the semilocal runs in VASP 6.6.1, with our own scripts for the search, the relaxations and the size correction", "known_error": "As it's run here, against 9 measured levels of interstitials (all in Si or Ge), this method was 0.13 eV off on average, or 12% of the gap (28% at worst), where guessing mid-gap is 26% off. Any that it didn't find in the gap (2) count as at its edge. That missed our pass mark, since it lacked over a fifth of the levels. It gave no value for 1 more. The tests of the method as it's run here weren't blind: the calculation, and our rules for which values count, were refined after results on those cases had been seen, though nothing was fitted to them."}, "values": {"stable_charges": null, "transition_levels": null}}, "DD-RSH-CAM": {"method": {"name": "DD-RSH-CAM supercell at one k-point, with the atoms relaxed from where r²SCAN+rVV10 left them after a search in PBEsol, and corrected for its size", "program": "Our DFT code, after the semilocal runs in VASP 6.6.1, with our own scripts for the search, the relaxations and the size correction", "known_error": "As it's run here, against 9 measured levels of interstitials (all in Si or Ge), this method was 0.23 eV off on average, or 20% of the gap (54% at worst), and mostly too high, where guessing mid-gap is 26% off. Any that it didn't find in the gap (2) count as at its edge. That missed our pass mark, since it lacked over a fifth of the levels. It gave no value for 1 more. The tests of the method as it's run here weren't blind: the calculation, and our rules for which values count, were refined after results on those cases had been seen, though nothing was fitted to them."}, "values": {"stable_charges": null, "transition_levels": null}}}, "agreement": "No functional gave this defect settled charges or levels, so there are none to compare.", "explaining_quantities": {"about": "These are for the first supercell, and the charges that came out stable, except those whose energy is only an estimate. Each functional relaxes from the last one's structure, and stops once it's predicted to gain under 8 meV more (16 in r²SCAN, after its first step), so distances may be a few hundredths of an Å off its own minimum, or still the last one's. One k-point can split bonds that should be equal, by as much as 6% for a soft centre in a narrow gap, and so a splitting of that size doesn't show a real distortion. A guest's move off its site may be false too. Orbitals are Kohn–Sham ones at the supercell's one k-point, which misses the band edges, and count from that functional's own valence-band top with no correction for the cell's charge, so they aren't transition levels. The nearest atoms needn't all be bonded.", "host_band_edges_on_r²SCAN+rVV10's_structure_with_the_mean_potentials_aligned": {"r²SCAN+rVV10": {"valence_band_top_eV": 0.0, "conduction_band_bottom_eV": 1.8}, "HSE06": {"valence_band_top_eV": -0.23, "conduction_band_bottom_eV": 2.04}}, "r²SCAN+rVV10": {"moments_and_shares": "within VASP's atomic spheres", "by_charge": {"+2": {"is_settled": false, "nearest_atoms_Å": {"Se": [2.57, 2.57, 2.59, 2.62]}, "largest_move_of_a_host_atom_Å": 0.35, "the_cell's_moment_μB": 0, "highest_filled_orbital": {"eV": -0.11, "percent_on_the_guest": 0}, "lowest_empty_orbital": {"eV": 1.86, "percent_on_the_guest": 1}}, "0": {"is_settled": false, "nearest_atoms_Å": {"Se": [2.57, 2.58, 2.59, 2.61]}, "largest_move_of_a_host_atom_Å": 0.38, "the_cell's_moment_μB": 0, "highest_filled_orbital": {"eV": 1.01, "percent_on_the_guest": 0}, "lowest_empty_orbital": {"eV": 1.81, "percent_on_the_guest": 0}}, "-2": {"is_settled": false, "nearest_atoms_Å": {"Se": [2.58, 2.63, 2.69, 2.92], "As": [2.89], "Ge": [2.98, 3.13]}, "largest_move_of_a_host_atom_Å": 1.08, "the_cell's_moment_μB": 0, "highest_filled_orbital": {"eV": 1.03, "percent_on_the_guest": 1}, "lowest_empty_orbital": {"eV": 1.78, "percent_on_the_guest": 0}}}}, "HSE06": {"moments_and_shares": "Hirshfeld's and Voronoi's, in our DFT code", "by_charge": {"+2": {"is_settled": false, "nearest_atoms_Å": {"Se": [2.57, 2.57, 2.6, 2.61]}, "largest_move_of_a_host_atom_Å": 0.35, "the_cell's_moment_μB": 0, "highest_filled_orbital": {"eV": -0.16, "percent_on_the_guest": 0}, "lowest_empty_orbital": {"eV": 2.36, "percent_on_the_guest": 2}}, "0": {"is_settled": false, "nearest_atoms_Å": {"Se": [2.57, 2.59, 2.6, 2.6]}, "largest_move_of_a_host_atom_Å": 0.37, "the_cell's_moment_μB": 0, "highest_filled_orbital": {"eV": 1.12, "percent_on_the_guest": 1}, "lowest_empty_orbital": {"eV": 2.29, "percent_on_the_guest": 0}}, "-2": {"is_settled": false, "nearest_atoms_Å": {"Se": [2.58, 2.66, 2.69, 2.94], "As": [2.88], "Ge": [2.99, 3.14]}, "largest_move_of_a_host_atom_Å": 1.1, "the_cell's_moment_μB": 0, "highest_filled_orbital": {"eV": 1.16, "percent_on_the_guest": 2}, "lowest_empty_orbital": {"eV": 2.28, "percent_on_the_guest": 0}}}}, "DD-RSH-CAM": {"moments_and_shares": "Hirshfeld's and Voronoi's, in our DFT code", "by_charge": {"+2": {"is_settled": false, "nearest_atoms_Å": {"Se": [2.56, 2.56, 2.59, 2.61]}, "largest_move_of_a_host_atom_Å": 0.35, "the_cell's_moment_μB": 0, "highest_filled_orbital": {"eV": -0.17, "percent_on_the_guest": 0}, "lowest_empty_orbital": {"eV": 2.51, "percent_on_the_guest": 2}}, "0": {"is_settled": false, "nearest_atoms_Å": {"Se": [2.57, 2.59, 2.6, 2.6]}, "largest_move_of_a_host_atom_Å": 0.38, "the_cell's_moment_μB": 0, "highest_filled_orbital": {"eV": 1.13, "percent_on_the_guest": 1}, "lowest_empty_orbital": {"eV": 2.45, "percent_on_the_guest": 0}}, "-2": {"is_settled": false, "nearest_atoms_Å": {"Se": [2.58, 2.65, 2.69, 2.94], "As": [2.87], "Ge": [3.0, 3.15]}, "largest_move_of_a_host_atom_Å": 1.1, "the_cell's_moment_μB": 0, "highest_filled_orbital": {"eV": 1.16, "percent_on_the_guest": 2}, "lowest_empty_orbital": {"eV": 2.45, "percent_on_the_guest": 0}}}}}, "structure": {"host": {"relaxed_in": "r²SCAN+rVV10", "relaxed_by": "our DFT code", "cell": {"a": 5.086, "b": 10.189, "c": 11.909}, "sites": [["Ge", "4c", 0.25, 0, 0.2344], ["Ge", "4d", 0.7054, 0.25, 0.25], ["As", "8e", 0.0785, 0.5855, 0.8689], ["Se", "8e", 0.0714, 0.6565, 0.3899]], "starting_structure": "a measured one from the Crystallography Open Database"}, "defect_in_r²SCAN+rVV10": {"supercell_vectors_Å": [[10.172, 0.0, 0.0], [0.0, 10.189, 0.0], [0.0, 0.0, 11.909]], "the_16_nearest_atoms_from_the_guest_by_charge_Å": {"+2, not settled": [["Se", -1.63, 1.62, 1.15], ["Se", 1.66, -1.61, 1.11], ["Se", -0.68, -1.65, -1.88], ["Se", 0.73, 1.72, -1.83], ["Ge", 0.04, 0.05, -3.41], ["Ge", -2.56, -0.04, 2.63], ["Ge", 2.59, 0.03, 2.62], ["Ge", 0.19, -2.61, 2.81], ["Ge", -0.15, 2.6, 2.84], ["Se", -3.37, -1.59, 1.05], ["Se", 3.44, 1.56, 1.04], ["As", 0.89, 0.86, 4.22], ["As", -0.88, -0.9, 4.21], ["As", 0.91, 4.21, 1.31], ["As", -0.84, -4.26, 1.3], ["Se", -4.08, 1.58, -1.57]], "0, not settled": [["Se", 1.48, -1.75, 1.17], ["Se", -0.78, -1.67, -1.8], ["Se", -1.84, 1.42, 1.15], ["Se", 0.53, 1.67, -1.94], ["Se", 2.94, 1.45, 0.94], ["Ge", -0.17, -0.07, -3.45], ["Ge", 2.36, -0.05, 2.64], ["Ge", -0.4, 2.47, 2.81], ["Ge", -2.79, -0.18, 2.74], ["Ge", 0.0, -2.78, 2.8], ["Se", -3.63, -1.6, 1.04], ["As", 0.7, 4.03, 1.27], ["As", 0.64, 0.75, 4.23], ["As", -1.06, -1.09, 4.23], ["As", -0.99, -4.37, 1.2], ["Se", 4.04, -1.56, -1.74]], "-2, not settled": [["Se", -2.52, -0.35, -0.48], ["Se", -0.12, -0.17, 2.62], ["Se", 2.68, 0.17, -0.19], ["As", -0.05, -2.89, 0.11], ["Se", 0.55, 2.87, -0.03], ["Ge", 1.67, 1.7, -1.79], ["Ge", -1.19, -1.53, -2.46], ["As", 0.0, 0.71, -3.25], ["Ge", -3.46, 1.39, -1.83], ["Ge", 1.53, -3.61, -1.6], ["As", -1.74, 2.4, -3.26], ["Se", -1.72, 3.26, 2.44], ["Ge", -0.92, 4.04, -1.58], ["Se", 2.24, -2.03, -3.27], ["Ge", 3.92, -1.09, -1.87], ["Ge", -1.01, 1.58, 4.07]]}}}, "notes": {"on all the methods": ["Charges from +2 to −2 were calculated, in a supercell of 48 atoms whose images lie 10.2 Å apart. There, at one mean-value k-point, away from Γ, VASP relaxed 31 defect structures with PBEsol, and then, with r²SCAN+rVV10, the best at each charge that the defect held. A relaxation stops, often at its first step in the second functional, once it is predicted to gain under 4 meV more in the first or 8 meV in the second (16 after its first step), and that gain is counted. One that runs out of steps may have up to 50 meV left. The size correction (after Kumagai and Oba) uses a static permittivity of 7.4 to 12.9 by axis.", "At a charge of 0, −1 and −2 at least one starting structure didn't settle, or moved atoms too far out for this cell, and is left out. That near the conduction-band bottom, and at so high a charge, (0/−2) may not lie in the gap at all, given the error of the correction for the cell's size. At a charge of −2 the defect has more electrons than its kind usually holds. The extra electrons may be trapped on the host's atoms beside it, and no run shows whether they would be lower if trapped far away.", "Only its likeliest places were calculated, so a lower one may have been missed.", "A guest that takes a host atom's site, and leaves that atom between the others, can count as this defect too, but the search often misses such forms. The values aren't compared with those of the two as separate defects, which may cost less.", "Only the nearest neighbours are listed, so longer bonds may be left out.", "Every value leaves out spin–orbit coupling, which in r²SCAN+rVV10 narrows the host's gap by 0.02 eV (1%).", "The host was relaxed with its symmetry kept. On a coarser k-mesh that both codes took, VASP's gap with the supercell's PAW files differs from our DFT code's in HSE06 by −0.019 eV (−0.8%), and in DD-RSH-CAM by −0.036 eV (−1.5%).", "DD-RSH-CAM's share of exact exchange comes from the electronic permittivity in r²SCAN, and wasn't made self-consistent. Fitted to the screening in the random-phase approximation on r²SCAN's bands, its inverse range is 1.19 Å⁻¹.", "The search can miss a lower structure. In the quickest 59 settled defects of a random sample, twelve further random starting structures at each charge that they held lowered the least energy at some Fermi level by over 0.1 eV in 8, in r²SCAN's first supercell, and by up to 1.3 eV (26% of that gap). This record's search had no such random structures.", "To scale any error here, 0.1 eV is 4.4% of this crystal's gap in HSE06. The tests and other runs of ours that the methods' notes cite mostly used earlier builds of the programs."], "on r²SCAN+rVV10": ["The band edges are HSE06's, by our DFT code, 2.3 eV apart, with the top placed by VASP. Aligned by the mean electrostatic potential, HSE06's valence-band top lies 0.23 eV below r²SCAN+rVV10's, and its conduction-band bottom 0.24 eV above r²SCAN+rVV10's, whose gap is 1.80 eV with the supercell's settings. Unless it is said below, a deep level stays put while those edges move, so its depth changes by that edge's shift.", "The defect's levels aren't settled, since at a charge of −2 a rearrangement reached the far half of the cell. Started from the same rearrangement, the perfect supercell gains nothing that matters in PBEsol, so the rearrangement is the defect's own, and reaches too far for this cell.", "The study goes on without counting those runs of the defect, so none of the numbers below is settled. As the Fermi level rises through the gap, the defect's charge goes from +2 to 0, then −2. (+2/0) lies 1.61 eV above the valence-band top and 0.66 eV below the conduction-band bottom. It takes more than one electron at once, and there the charge +1 lies 0.32 eV higher. But the electron at +1 is taken to move with the conduction-band bottom, and those at 0 aren't, in much the same structure, so a negative U isn't shown. (0/−2) lies 2.12 eV above the valence-band top and 0.15 eV below the conduction-band bottom. It takes more than one electron at once (negative U), and there the charge −1 lies 0.31 eV higher.", "At a charge of +2, it has 4 Se at 2.57 to 2.62 Å. At a charge of 0, it has 4 Se at 2.57 to 2.61 Å. At a charge of −2, it has 4 Se at 2.58 to 2.92 Å, 1 As at 2.89 Å and 2 Ge at 2.98 to 3.13 Å, and one Se atom has moved 1.1 Å off its site.", "Formation energy, not settled: 1.61 eV with the Fermi level in mid-gap (−0.66 eV at the valence-band top and 2.26 eV at the conduction-band bottom), under the conditions of growth that favour the defect most, with a chemical potential, counted from the element at 0 K, of −2.45 eV for Mg, in equilibrium with solid GeAs from the Materials Project, solid GeAs₂ from the Materials Project and solid Mg₂GeSe₄ from the Materials Project. Where the energy is below zero, the defect would form until it had moved the Fermi level.", "At a charge of 0 the defect can capture a hole from the valence-band top, which frees 1.29 eV. Its luminescence isn't settled, since its levels aren't, so these numbers are only for information. The atoms then move, by 7.4 amu^½ Å in mass-weighted distance, and give 0.39 eV to phonons, so the emission peaks at 0.90 eV. Of that relaxation, 0.02 eV is the correction for the cell's size, mostly for the ions' polarisation beyond it. The motion and its forces are only those within the cell. By the forces that set off that motion, the phonons' mean energy is 14 meV, and so the Huang–Rhys factor is 28. That makes the band 0.18 eV wide at half its height in the cold, and 0.34 eV at 300 K. The two states' parabolas cross 0.52 eV up, which is the classical barrier to capture without light. Any error in HSE06's gap passes into these energies. This capture is at the level (+1/0), 1.29 eV above the valence-band top and 0.98 eV below the conduction-band bottom. That isn't among the levels above, since the state at a charge of +1 misses being stable by 0.32 eV where it comes nearest. In that state, with one unpaired electron and 56% of the atoms' spin on two Ge and four As, it has 4 Se at 2.57 to 2.61 Å.", "These further numbers aren't settled. Another state at a charge of −2 isn't counted, since a rearrangement reached the far half of the cell. If it is counted, then by r²SCAN+rVV10's own states, at +2, +1, 0, −1 and −2, (0/−2) lies 0.35 eV below the conduction-band bottom.", "The chemical potentials rest on energies at 0 K in r²SCAN+rVV10, by our DFT code, of the elements, the host and any competing phases, each relaxed within its symmetry and searched for lower magnetic states in small cells. Those phases were picked from lists of known and predicted crystals by earlier calculations and learned potentials' estimates, so one may have been missed. Unmeasured cells that seem to be only the host with a little of the guest weren't counted."], "on HSE06": ["The defect's levels aren't settled, since at a charge of −2 a rearrangement reached the far half of the cell. Started from the same rearrangement, the perfect supercell gains nothing that matters in PBEsol, so the rearrangement is the defect's own, and reaches too far for this cell. The study goes on without counting those runs of the defect, so none of the numbers below is settled.", "Our DFT code then relaxed the perfect cell and six of the defect's structures in HSE06, on the same lattice but without dispersion forces. The perfect cell's atoms moved by up to 0.03 Å, which gained 0.04 eV, and the defect's structures were given the same moves beforehand. The valence-band top and the gap of 2.29 eV are HSE06's by our DFT code for the crystal's own cell, whose atoms were relaxed likewise, but on a k-mesh and with its symmetry kept. That widened the gap by 0.02 eV.", "At each structure's end our DFT code searched for a lower electronic state, with the net spin free. The atoms were held in that search, so it can miss a state that is lower only once they have moved. For the states that count it found none more than 0.03 eV lower.", "As the Fermi level rises through the gap, the defect's charge goes from +2 to 0, then −2. (+2/0) lies 1.71 eV above the valence-band top and 0.58 eV below the conduction-band bottom. It takes more than one electron at once (negative U), and there the charge +1 lies 0.13 eV higher. (0/−2) lies 2.18 eV above the valence-band top and 0.11 eV below the conduction-band bottom. It takes more than one electron at once (negative U), and there the charge −1 lies 0.12 eV higher.", "Counting from the valence-band top, the study from r²SCAN+rVV10's energies, in HSE06's gap of 2.27 eV on r²SCAN's structure, has (+2/0) at 1.61 eV; (0/−2) at 2.12 eV.", "At a charge of +2, it has 4 Se at 2.57 to 2.61 Å. At a charge of 0, it has 4 Se at 2.57 to 2.60 Å. At a charge of −2, it has 4 Se at 2.58 to 2.94 Å, 1 As at 2.88 Å and 2 Ge at 2.99 to 3.14 Å, and one Se atom has moved 1.1 Å off its site.", "The defect's own relaxation in HSE06 gained 0.02 eV at +2, 0.03 eV at +1, 0.04 eV at 0, 0.03 eV at −1 and 0.03 eV at −2.", "At a charge of 0 the defect can capture a hole from the valence-band top, which frees 1.57 eV. Its luminescence isn't settled, since its levels aren't, so these numbers are only for information. The atoms then move, by 7.3 amu^½ Å in mass-weighted distance, and give 0.41 eV to phonons, so the emission peaks at 1.16 eV. Of that relaxation, 0.02 eV is the correction for the cell's size, mostly for the ions' polarisation beyond it. The motion and its forces are only those within the cell. By the forces that set off that motion, the phonons' mean energy is 14 meV, and so the Huang–Rhys factor is 29. That makes the band 0.18 eV wide at half its height in the cold, and 0.35 eV at 300 K. The two states' parabolas cross 0.83 eV up, which is the classical barrier to capture without light. Any error in HSE06's gap passes into these energies. This capture is at the level (+1/0), 1.57 eV above the valence-band top and 0.72 eV below the conduction-band bottom. That isn't among the levels above, since the state at a charge of +1 misses being stable by 0.13 eV where it comes nearest. In that state, with one unpaired electron and 53% of the atoms' spin on four As and two Ge, it has 4 Se at 2.56 to 2.60 Å.", "These further numbers aren't settled. Another state at a charge of −2 isn't counted, since a rearrangement reached the far half of the cell before the hybrid's own relaxation. If it is counted, then by HSE06's own states, at +2, +1, 0, −1 and −2, (0/−2) lies 0.28 eV below the conduction-band bottom."], "on DD-RSH-CAM": ["The defect's levels aren't settled, since at a charge of −2 a rearrangement reached the far half of the cell. Started from the same rearrangement, the perfect supercell gains nothing that matters in PBEsol, so the rearrangement is the defect's own, and reaches too far for this cell. The study goes on without counting those runs of the defect, so none of the numbers below is settled.", "Our DFT code then relaxed the perfect cell and six of the defect's structures in DD-RSH-CAM, on the same lattice but without dispersion forces. The perfect cell's atoms moved by up to 0.02 Å, which gained 0.03 eV, and the defect's structures were given the same moves beforehand. The valence-band top and the gap of 2.46 eV are DD-RSH-CAM's by our DFT code for the crystal's own cell, whose atoms were relaxed likewise, but on a k-mesh and with its symmetry kept. That widened the gap by 0.01 eV. DD-RSH-CAM's share of exact exchange falls from 100% at short range to 12% at long range, which is the inverse of the crystal's electronic permittivity, and is half way between at 0.4 Å.", "At each structure's end our DFT code searched for a lower electronic state, with the net spin free. The atoms were held in that search, so it can miss a state that is lower only once they have moved. For the states that count it found none more than 0.03 eV lower.", "As the Fermi level rises through the gap, the defect's charge goes from +2 to 0, then −2. (+2/0) lies 1.79 eV above the valence-band top and 0.67 eV below the conduction-band bottom. It takes more than one electron at once (negative U), and there the charge +1 lies 0.12 eV higher. (0/−2) lies 2.26 eV above the valence-band top and 0.20 eV below the conduction-band bottom. It takes more than one electron at once (negative U), and there the charge −1 lies 0.11 eV higher.", "Counting from the valence-band top, the study from r²SCAN+rVV10's energies, in HSE06's gap of 2.3 eV, has (+2/0) at 1.61 eV; (0/−2) at 2.12 eV. That puts (+2/0) 0.66 eV and (0/−2) 0.15 eV below HSE06's conduction-band bottom.", "At a charge of +2, it has 4 Se at 2.56 to 2.61 Å. At a charge of 0, it has 4 Se at 2.57 to 2.60 Å. At a charge of −2, it has 4 Se at 2.58 to 2.94 Å, 1 As at 2.87 Å and 2 Ge at 3.00 to 3.15 Å, and one Se atom has moved 1.1 Å off its site.", "The defect's own relaxation in DD-RSH-CAM gained 0.02 eV at +2, 0.03 eV at +1, 0.04 eV at 0, 0.03 eV at −1 and 0.03 eV at −2.", "At a charge of 0 the defect can capture a hole from the valence-band top, which frees 1.66 eV. Its luminescence isn't settled, since its levels aren't, so these numbers are only for information. The atoms then move, by 7.3 amu^½ Å in mass-weighted distance, and give 0.41 eV to phonons, so the emission peaks at 1.26 eV. Of that relaxation, 0.02 eV is the correction for the cell's size, mostly for the ions' polarisation beyond it. The motion and its forces are only those within the cell. By the forces that set off that motion, the phonons' mean energy is 14 meV, and so the Huang–Rhys factor is 29. That makes the band 0.18 eV wide at half its height in the cold, and 0.35 eV at 300 K. The two states' parabolas cross 0.97 eV up, which is the classical barrier to capture without light. Any error in DD-RSH-CAM's gap passes into these energies. This capture is at the level (+1/0), 1.66 eV above the valence-band top and 0.80 eV below the conduction-band bottom. That isn't among the levels above, since the state at a charge of +1 misses being stable by 0.12 eV where it comes nearest. In that state, with one unpaired electron and 52% of the atoms' spin on four As and two Ge, it has 4 Se at 2.56 to 2.60 Å.", "These further numbers aren't settled. Another state at a charge of −2 isn't counted, since a rearrangement reached the far half of the cell before the hybrid's own relaxation. If it is counted, then by DD-RSH-CAM's own states, at +2, +1, 0, −1 and −2, (0/−2) lies 0.36 eV below the conduction-band bottom."]}, "run_times": ["HSE06 single point, with a search for lower states, in our DFT code (48 atoms): 204 s on 8 vCPUs (AMD EPYC).", "HSE06 relaxation, with a search for lower states, in our DFT code (48 atoms): 183 s on 8 vCPUs (AMD EPYC).", "HSE06 band edges of the host in our DFT code (24 atoms): 22 s on 16 vCPUs (AMD EPYC).", "HSE06 relaxation of the host's own cell in our DFT code (24 atoms): 262 s on 8 vCPUs (Intel Xeon).", "HSE06 band edges of the host in our DFT code (24 atoms): 145 s on 8 vCPUs (Intel Xeon).", "HSE06 relaxation, with a search for lower states, in our DFT code, 6 runs (49 atoms): 12 to 25 s each on one H200.", "DD-RSH-CAM single point, with a search for lower states, in our DFT code (48 atoms): 278 s on 8 vCPUs (AMD EPYC).", "DD-RSH-CAM relaxation, with a search for lower states, in our DFT code (48 atoms): 293 s on 8 vCPUs (AMD EPYC).", "DD-RSH-CAM band edges of the host in our DFT code (24 atoms): 45 s on 16 vCPUs (AMD EPYC).", "DD-RSH-CAM relaxation of the host's own cell in our DFT code (24 atoms): 362 s on 8 vCPUs (Intel Xeon).", "DD-RSH-CAM band edges of the host in our DFT code (24 atoms): 157 s on 8 vCPUs (Intel Xeon).", "DD-RSH-CAM relaxation, with a search for lower states, in our DFT code, 6 runs (49 atoms): 18 to 35 s each on one H200.", "HSE06 single point, with a search for lower states, in our DFT code (49 atoms): 14 s on one H200.", "DD-RSH-CAM single point, with a search for lower states, in our DFT code (49 atoms): 15 s on one H200."]}